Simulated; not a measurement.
{"material": "amorphous SiO₂/largely crystalline HfO₂ with an oxide layer of 50% C and 50% Y", "family": "dipole layers between amorphous silica and largely crystalline hafnia", "design": {"dopant": "Y", "codopant": "C", "share": 50}, "added_cations_1e14_per_cm2": {"C": 3.63, "Y": 3.63}, "method": "Learned potentials made this structure. NEP89 quenched the two films, and PET-MAD relaxed them, and then, with every mass set to 25 u, melted the middle of the stack at 5000 K, held it at 3200 K for 4.5 ps, cooled it to 1400 K in 9 ps and then to 100 K, and relaxed it. r²SCAN at 500 eV (PAW, Γ point, dipole correction) then relaxed it for up to 12 steps, towards 0.12 eV/Å. Atoms tagged 0 stayed where the potentials put them, and those tagged 2 moved as one body. The undoped stacks' and crystalline oxides' values were calculated beforehand in the DFT code, with the same PAW files. A threshold shift is the vacuum step of a blank, which is the same stack with a layer of HfO₂, less this stack's. In trials with C alone, no chain of bonds joined the silica to the hafnia in 12 of 16 cells. The shift of such a cell is that of two separate faces with the oxide between them, and not of a bonded gate stack. About half of the carbon was free CO₂.", "check_against_measurements": "This method missed its check: for six elements, differences between mean shifts were 0.32 V off, where 0.25 was allowed and predicting no change gives 0.44. That supports a large change's direction, and not its size. The other quantities are unchecked. No measured shift was compared for C. Measured with Y alone, in other stacks: −0.14 V for 0.1 nm of its oxide, and −0.22 V for 0.7 nm (Zheng et al., IEEE Transactions on Electron Devices, 2022).", "limits": "There is no silicon channel, gate metal or fixed charge, and the layer was put at the interface by hand. The potentials have no explicit long-range electrostatics. PET-MAD's energies favour large dipoles more than r²SCAN's do, so it probably exaggerates differences between layers. The slab's free faces can set its gap. The melt's height is fixed by an assumed volume for each oxide, which the added thickness mostly repeats.", "note": "This is one small glass. Its step scatters from glass to glass by 0.6 to 1.2 V, depending on the layer, so only the mean of many is a prediction. A state's shares are as the DFT code divides it among the atoms, and another division would give other shares.", "zero_of_the_shifts": "The blank only adds HfO₂ to HfO₂, which should shift nothing, yet its vacuum step lies 0.26 ± 0.05 V from that of the stack with no layer, for an unknown cause. So the zero of these shifts is unsure by about that much, and those from the blank were mostly more negative than the measured ones.", "threshold_shift_of_all_cells_V": {"mean": -0.481, "standard_error": 0.088, "cells": 124, "mean_from_the_stack_with_no_layer": -0.215}, "r2SCAN": {"vacuum_step_hafnia_less_silica_eV": -1.546, "slab_gap_eV": 3.715, "highest_filled_state_shares": {"Si": 0.0, "O": 0.95, "Hf": 0.01, "Y": 0.02, "C": 0.01}, "lowest_empty_state_shares": {"Si": 0.0, "O": 0.4, "Hf": 0.6, "Y": 0.0, "C": 0.0}, "threshold_shift_V": -0.546, "largest_force_left_eV_per_angstrom": 0.099, "dopants": {"C": {"effective_coordination_number": 2.71, "oxygen_bond_angstrom": 1.251, "share_of_its_oxygens_on_Si": 0.09, "share_of_its_oxygens_on_Hf": 0.18}, "Y": {"effective_coordination_number": 5.67, "oxygen_bond_angstrom": 2.279, "share_of_its_oxygens_on_Si": 0.05, "share_of_its_oxygens_on_Hf": 0.6}}, "Si_O_Si_bridges": 47, "oxygens_on_one_Si": 2, "O_O_bonds": 0}, "structure_from_the_learned_potentials": {"cell_angstrom": [10.5, 10.5, 30.0], "elements": "Si O Si Si Si O O O O Si O O Si O O O O O Si O O Si O O Si Si O Si O Si O O O O Si O O Si O Si O O O Si Si O Si Si Si O Si O O O Si O O O O O O O O Si O O O O O Si O O O Hf Hf Hf Hf Hf Hf O Hf O Hf O O O O O Hf Hf O O O O Hf O O O Hf O O O O O Hf O O O O Hf Hf Hf Hf O O O O O O O O Hf O Hf O O O Hf O O O O Hf O O O O Hf O Hf O O Hf O Y O O O O O C O C O O Y O O C C O Y Y O O O", "tags": "1111011000111011111000110010011000100100011110010011110001100100001101111212212111112121222112222111121212112122121122111121122111221122222212221111111111111111111111", "positions_angstrom": [[9.118, 8.747, 11.769], [8.347, 10.171, 11.613], [6.475, 7.724, 11.974], [2.151, 7.037, 9.504], [8.864, 7.868, 6.442], [0.157, 2.766, 15.013], [1.21, 5.724, 9.752], [5.533, 2.681, 6.779], [7.373, 4.471, 6.139], [2.384, 2.802, 8.995], [2.803, 9.453, 12.807], [9.478, 4.208, 10.36], [4.966, 5.044, 11.798], [10.433, 10.126, 8.67], [4.096, 10.036, 10.595], [8.735, 1.384, 9.815], [9.255, 8.024, 10.307], [3.512, 1.879, 9.771], [7.953, 7.464, 9.496], [9.747, 3.645, 5.49], [7.304, 3.575, 8.584], [9.928, 2.061, 5.871], [5.945, 6.227, 12.322], [0.124, 8.878, 12.373], [4.35, 5.27, 8.899], [6.373, 3.944, 7.29], [2.13, 7.93, 10.841], [0.784, 9.171, 7.658], [3.167, 4.187, 8.78], [2.093, 5.402, 12.999], [0.882, 4.702, 12.125], [6.188, 0.344, 5.761], [8.029, 0.079, 7.606], [1.421, 7.861, 8.344], [0.571, 4.466, 10.562], [2.064, 2.247, 7.532], [4.922, 0.519, 8.113], [5.858, 2.157, 12.859], [10.311, 8.581, 6.521], [8.949, 4.845, 6.272], [3.718, 6.763, 8.979], [1.721, 6.979, 13.254], [7.992, 7.881, 12.604], [8.506, 4.552, 9.122], [4.668, 0.74, 9.676], [1.906, 10.106, 6.975], [2.13, 1.106, 6.398], [7.65, 0.963, 10.94], [5.07, 1.144, 6.613], [5.334, 5.141, 7.631], [4.263, 9.916, 12.209], [5.418, 8.823, 12.533], [6.184, 0.941, 10.246], [7.76, 5.882, 9.601], [7.746, 10.481, 6.0], [3.649, 1.097, 5.815], [9.071, 6.394, 5.767], [5.203, 4.913, 10.216], [5.23, 3.573, 12.437], [9.815, 1.931, 7.5], [0.899, 1.515, 5.4], [4.802, 0.902, 12.776], [9.45, 4.824, 7.829], [9.256, 0.728, 8.438], [8.181, 7.773, 7.927], [7.981, 8.925, 5.56], [3.423, 5.428, 12.045], [7.323, 1.963, 12.188], [8.751, 1.072, 5.283], [1.683, 8.325, 12.346], [6.657, 8.007, 10.344], [1.165, 3.059, 9.988], [8.878, 6.4, 21.153], [7.074, 9.182, 24.288], [3.583, 7.38, 20.434], [8.824, 6.598, 23.189], [5.322, 1.347, 23.186], [2.043, 5.666, 18.184], [5.322, 6.596, 23.19], [8.396, 4.025, 20.223], [7.022, 5.652, 20.286], [5.412, 6.595, 21.151], [7.028, 2.28, 20.391], [1.451, 3.924, 20.28], [1.821, 10.477, 24.657], [8.709, 1.429, 21.074], [0.077, 5.19, 22.71], [1.782, 6.66, 21.166], [0.073, 9.185, 24.289], [1.822, 6.597, 23.193], [0.069, 10.439, 22.704], [2.227, 1.587, 20.856], [2.026, 1.278, 17.076], [3.571, 10.434, 22.702], [0.073, 3.933, 24.29], [7.074, 2.46, 22.898], [1.82, 2.783, 24.714], [2.243, 9.077, 20.73], [9.162, 0.002, 19.186], [3.857, 10.481, 18.617], [6.573, 5.444, 18.287], [8.824, 8.034, 24.716], [5.896, 7.526, 15.602], [5.322, 10.475, 24.659], [6.991, 8.945, 20.921], [0.074, 7.715, 22.898], [1.221, 3.842, 17.616], [2.751, 7.586, 18.608], [8.821, 10.476, 24.663], [3.612, 0.092, 20.54], [8.824, 1.347, 23.188], [3.573, 9.183, 24.287], [0.413, 8.132, 20.36], [1.822, 8.037, 24.717], [6.44, 2.363, 18.442], [7.023, 0.129, 19.839], [7.075, 10.433, 22.703], [3.572, 7.709, 22.901], [4.965, 9.025, 20.749], [5.141, 1.528, 21.106], [0.381, 9.399, 18.819], [3.491, 3.563, 20.789], [0.072, 2.467, 22.896], [1.44, 2.204, 18.752], [10.078, 1.673, 18.737], [7.074, 7.71, 22.899], [8.82, 5.225, 24.66], [5.134, 4.034, 18.19], [9.129, 9.094, 20.729], [7.25, 7.591, 19.52], [5.323, 2.783, 24.713], [3.569, 5.182, 22.707], [10.195, 4.883, 20.614], [3.605, 4.888, 17.101], [7.07, 5.184, 22.705], [3.572, 2.46, 22.899], [5.321, 5.224, 24.663], [3.571, 3.931, 24.29], [8.824, 2.784, 24.716], [1.82, 1.349, 23.185], [5.643, 3.983, 20.384], [5.323, 8.034, 24.713], [7.073, 3.931, 24.288], [1.822, 5.226, 24.669], [7.52, 7.531, 17.302], [1.127, 6.523, 16.579], [8.892, 4.264, 15.083], [3.597, 5.358, 19.673], [3.922, 8.61, 15.903], [0.646, 8.61, 16.025], [5.543, 2.035, 15.504], [5.474, 8.526, 17.501], [5.057, 8.199, 16.272], [4.941, 2.962, 16.164], [8.062, 9.748, 17.677], [5.975, 0.183, 17.88], [5.482, 0.831, 15.803], [0.181, 6.295, 19.253], [9.774, 3.527, 15.044], [0.236, 7.45, 16.329], [2.33, 4.53, 14.293], [2.295, 9.483, 17.282], [2.554, 3.275, 15.956], [3.613, 2.819, 18.979], [6.237, 2.409, 14.458], [9.5, 7.151, 16.418]]}, "structure_after_r2SCAN": {"cell_angstrom": [10.5, 10.5, 30.0], "elements": "Si O Si Si Si O O O O Si O O Si O O O O O Si O O Si O O Si Si O Si O Si O O O O Si O O Si O Si O O O Si Si O Si Si Si O Si O O O Si O O O O O O O O Si O O O O O Si O O O Hf Hf Hf Hf Hf Hf O Hf O Hf O O O O O Hf Hf O O O O Hf O O O Hf O O O O O Hf O O O O Hf Hf Hf Hf O O O O O O O O Hf O Hf O O O Hf O O O O Hf O O O O Hf O Hf O O Hf O Y O O O O O C O C O O Y O O C C O Y Y O O O", "tags": "1111011000111011111000110010011000100100011110010011110001100100001101111212212111112121222112222111121212112122121122111121122111221122222212221111111111111111111111", "positions_angstrom": [[9.116, 8.728, 11.772], [8.353, 10.155, 11.614], [6.469, 7.706, 11.963], [2.15, 7.028, 9.5], [8.864, 7.868, 6.442], [0.033, 2.773, 15.175], [1.206, 5.717, 9.744], [5.533, 2.681, 6.779], [7.373, 4.471, 6.139], [2.384, 2.802, 8.995], [2.796, 9.434, 12.793], [9.478, 4.202, 10.356], [4.954, 5.024, 11.81], [10.433, 10.126, 8.67], [4.099, 10.023, 10.58], [8.722, 1.371, 9.823], [9.248, 8.014, 10.306], [3.509, 1.874, 9.772], [7.95, 7.456, 9.492], [9.747, 3.645, 5.49], [7.304, 3.575, 8.584], [9.928, 2.061, 5.871], [5.932, 6.215, 12.323], [0.122, 8.845, 12.376], [4.35, 5.27, 8.899], [6.373, 3.944, 7.29], [2.136, 7.899, 10.851], [0.784, 9.171, 7.658], [3.167, 4.187, 8.78], [2.07, 5.375, 13.037], [0.871, 4.708, 12.126], [6.188, 0.344, 5.761], [8.029, 0.079, 7.606], [1.421, 7.861, 8.344], [0.57, 4.464, 10.566], [2.064, 2.247, 7.532], [4.922, 0.519, 8.113], [5.828, 2.131, 12.886], [10.311, 8.581, 6.521], [8.949, 4.845, 6.272], [3.718, 6.763, 8.979], [1.723, 6.963, 13.273], [7.983, 7.861, 12.593], [8.508, 4.548, 9.121], [4.668, 0.739, 9.676], [1.906, 10.106, 6.975], [2.13, 1.106, 6.398], [7.643, 0.951, 10.964], [5.07, 1.144, 6.613], [5.334, 5.141, 7.631], [4.254, 9.895, 12.196], [5.416, 8.811, 12.517], [6.177, 0.948, 10.265], [7.762, 5.877, 9.602], [7.746, 10.481, 6.0], [3.649, 1.097, 5.815], [9.071, 6.394, 5.767], [5.184, 4.919, 10.224], [5.244, 3.542, 12.403], [9.815, 1.931, 7.5], [0.899, 1.515, 5.4], [4.775, 0.876, 12.775], [9.45, 4.824, 7.829], [9.256, 0.728, 8.438], [8.181, 7.773, 7.927], [7.981, 8.925, 5.56], [3.414, 5.378, 12.102], [7.308, 1.905, 12.252], [8.751, 1.072, 5.283], [1.68, 8.294, 12.351], [6.649, 7.996, 10.336], [1.173, 3.059, 9.997], [8.786, 6.445, 21.27], [6.959, 9.212, 24.416], [3.457, 7.396, 20.561], [8.709, 6.628, 23.317], [5.206, 1.376, 23.314], [1.954, 5.737, 18.249], [5.207, 6.626, 23.318], [8.271, 4.063, 20.351], [6.901, 5.682, 20.403], [5.295, 6.617, 21.278], [6.919, 2.314, 20.518], [1.324, 3.924, 20.451], [1.706, 10.507, 24.785], [8.588, 1.467, 21.206], [-0.038, 5.22, 22.837], [1.654, 6.691, 21.303], [-0.042, 9.215, 24.416], [1.707, 6.626, 23.321], [-0.046, 10.469, 22.832], [2.126, 1.61, 20.989], [1.916, 1.325, 17.198], [3.456, 10.464, 22.83], [-0.042, 3.963, 24.418], [6.959, 2.49, 23.026], [1.705, 2.813, 24.842], [2.117, 9.105, 20.847], [9.048, 0.018, 19.298], [3.727, 10.532, 18.746], [6.44, 5.46, 18.412], [8.709, 8.064, 24.844], [5.703, 7.47, 15.753], [5.207, 10.505, 24.787], [6.876, 8.985, 21.05], [-0.041, 7.745, 23.026], [1.128, 3.885, 17.757], [2.651, 7.636, 18.727], [8.706, 10.506, 24.791], [3.494, 0.106, 20.673], [8.709, 1.377, 23.316], [3.458, 9.213, 24.415], [0.277, 8.145, 20.498], [1.707, 8.066, 24.845], [6.334, 2.381, 18.555], [6.914, 0.164, 19.965], [6.96, 10.463, 22.831], [3.457, 7.739, 23.029], [4.846, 9.049, 20.865], [5.023, 1.558, 21.234], [0.248, 9.389, 18.944], [3.377, 3.598, 20.925], [-0.043, 2.497, 23.023], [1.34, 2.248, 18.881], [9.988, 1.68, 18.869], [6.959, 7.739, 23.027], [8.705, 5.255, 24.788], [5.031, 4.024, 18.29], [8.997, 9.126, 20.857], [7.121, 7.621, 19.648], [5.208, 2.813, 24.84], [3.454, 5.212, 22.835], [10.092, 4.908, 20.74], [3.501, 4.893, 17.2], [6.955, 5.213, 22.832], [3.457, 2.49, 23.027], [5.206, 5.254, 24.79], [3.456, 3.961, 24.418], [8.709, 2.814, 24.844], [1.705, 1.378, 23.313], [5.522, 4.013, 20.491], [5.208, 8.064, 24.841], [6.958, 3.961, 24.416], [1.707, 5.256, 24.797], [7.363, 7.546, 17.42], [0.964, 6.562, 16.686], [8.733, 4.24, 15.204], [3.437, 5.399, 19.807], [3.743, 8.59, 16.04], [0.495, 8.663, 16.153], [5.452, 2.018, 15.573], [5.334, 8.573, 17.604], [4.884, 8.191, 16.402], [4.825, 2.923, 16.251], [7.928, 9.759, 17.804], [5.847, 0.203, 18.012], [5.47, 0.817, 15.885], [0.103, 6.305, 19.378], [9.633, 3.518, 15.189], [0.08, 7.502, 16.44], [2.24, 4.503, 14.346], [2.146, 9.527, 17.428], [2.432, 3.293, 16.06], [3.501, 2.869, 19.11], [6.092, 2.425, 14.502], [9.345, 7.201, 16.522]]}, "run_times": ["melt and quench of 2 cells with the learned potential PET-MAD, 64 runs (166 atoms): 2,106 to 6,745 s each on 4 vCPUs (AMD EPYC, Intel Xeon).", "r²SCAN relaxation, 125 runs (166 atoms): 161 to 999 s each on 16 vCPUs (AMD EPYC, Intel Xeon).", "HSE06 single point, 4 runs (166 atoms): 435 to 1,223 s each on 16 vCPUs (AMD EPYC, Intel Xeon)."]}